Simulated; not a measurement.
{"material": "amorphous SiO₂/largely crystalline HfO₂ with an oxide layer of 75% Sn and 25% Y", "family": "dipole layers between amorphous silica and largely crystalline hafnia", "design": {"dopant": "Sn", "codopant": "Y", "share": 25}, "added_cations_1e14_per_cm2": {"Sn": 5.44, "Y": 1.81}, "method": "Learned potentials made this structure. NEP89 quenched the two films, and PET-MAD relaxed them, and then, with every mass set to 25 u, melted the middle of the stack at 5000 K, held it at 3200 K for 4.5 ps, cooled it to 1400 K in 9 ps and then to 100 K, and relaxed it. r²SCAN at 500 eV (PAW, Γ point, dipole correction) then relaxed it for up to 12 steps, towards 0.12 eV/Å. Atoms tagged 0 stayed where the potentials put them, and those tagged 2 moved as one body. The undoped stacks' and crystalline oxides' values were calculated beforehand in the DFT code, with the same PAW files. A threshold shift is the vacuum step of a blank, which is the same stack with a layer of HfO₂, less this stack's.", "check_against_measurements": "This method missed its check: for six elements, differences between mean shifts were 0.32 V off, where 0.25 was allowed and predicting no change gives 0.44. That supports a large change's direction, and not its size. The other quantities are unchecked. No measured shift was compared for Sn. Measured with Y alone, in other stacks: −0.14 V for 0.1 nm of its oxide, and −0.22 V for 0.7 nm (Zheng et al., IEEE Transactions on Electron Devices, 2022).", "limits": "There is no silicon channel, gate metal or fixed charge, and the layer was put at the interface by hand. The potentials have no explicit long-range electrostatics. PET-MAD's energies favour large dipoles more than r²SCAN's do, so it probably exaggerates differences between layers. The slab's free faces can set its gap. The melt's height is fixed by an assumed volume for each oxide, which the added thickness mostly repeats.", "note": "This is one small glass. Its step scatters from glass to glass by 0.6 to 1.2 V, depending on the layer, so only the mean of many is a prediction. A state's shares are as the DFT code divides it among the atoms, and another division would give other shares.", "zero_of_the_shifts": "The blank only adds HfO₂ to HfO₂, which should shift nothing, yet its vacuum step lies 0.26 ± 0.05 V from that of the stack with no layer, for an unknown cause. So the zero of these shifts is unsure by about that much, and those from the blank were mostly more negative than the measured ones. This layer's mean shift is negative from the blank and positive from the stack with no layer, so the calculation doesn't show which way it moves a threshold.", "threshold_shift_of_all_cells_V": {"mean": -0.056, "standard_error": 0.067, "cells": 123, "mean_from_the_stack_with_no_layer": 0.187}, "r2SCAN": {"vacuum_step_hafnia_less_silica_eV": -3.1, "slab_gap_eV": 2.533, "highest_filled_state_shares": {"O": 0.95, "Si": 0.03, "Hf": 0.0, "Sn": 0.01, "Y": 0.01}, "lowest_empty_state_shares": {"O": 0.56, "Si": 0.02, "Hf": 0.08, "Sn": 0.33, "Y": 0.01}, "threshold_shift_V": 1.323, "largest_force_left_eV_per_angstrom": 0.285, "dopants": {"Sn": {"effective_coordination_number": 4.65, "oxygen_bond_angstrom": 2.005, "share_of_its_oxygens_on_Si": 0.52, "share_of_its_oxygens_on_Hf": 0.56}, "Y": {"effective_coordination_number": 3.91, "oxygen_bond_angstrom": 2.178, "share_of_its_oxygens_on_Si": 0.6, "share_of_its_oxygens_on_Hf": 0.5}}, "Si_O_Si_bridges": 38, "oxygens_on_one_Si": 20, "O_O_bonds": 0}, "structure_from_the_learned_potentials": {"cell_angstrom": [10.5, 10.5, 30.0], "elements": "O O Si O Si Si Si O O O O Si O O O O O O O Si O Si O Si O Si Si O O Si O Si O O O O O Si O O Si O Si Si O O Si O O O O Si Si O O O Si O Si O O O O O O O O Si O Si Si O O O O O Hf O O Hf Hf Hf O O Hf O O O O O Hf O O Hf Hf Hf Hf O O O O O Hf O Hf O O O Hf O O O O O O O Hf Hf Hf Hf Hf O Hf Hf O O O O O O Hf O O Hf O O O Hf O O Hf O O O O O Sn O Sn O O O O Y O Sn O O O O Sn Sn Y O O O Sn", "tags": "10101110010010010110101010010010010000111011101000000100111001110110001011212111111121122221121212111121122121122222111111212111111121111221111111111111111111111111111", "positions_angstrom": [[3.288, 1.364, 10.195], [4.858, 1.587, 7.793], [4.919, 6.757, 9.716], [4.294, 5.002, 6.871], [3.092, 6.107, 11.969], [2.63, 1.346, 11.703], [1.737, 3.723, 16.532], [9.667, 4.363, 6.276], [8.791, 8.791, 8.419], [8.608, 7.967, 17.906], [9.619, 6.216, 7.939], [8.195, 3.984, 6.897], [4.033, 5.776, 10.669], [8.882, 0.385, 5.324], [7.023, 5.058, 6.54], [3.069, 7.675, 12.245], [2.601, 3.229, 6.06], [9.304, 3.307, 13.008], [8.148, 2.389, 10.753], [2.325, 1.642, 6.161], [1.08, 1.141, 20.448], [7.65, 1.052, 6.17], [7.537, 1.527, 14.408], [9.894, 7.629, 8.676], [1.7, 0.004, 12.054], [5.708, 5.776, 7.128], [1.197, 8.036, 6.4], [10.494, 8.516, 12.458], [0.794, 8.129, 7.997], [0.125, 5.529, 6.845], [5.732, 7.749, 10.703], [8.999, 10.402, 8.425], [2.305, 1.253, 7.764], [1.585, 5.605, 11.715], [0.942, 1.291, 5.418], [7.701, 0.554, 7.722], [5.988, 5.991, 8.716], [3.509, 1.893, 8.67], [8.024, 8.097, 11.918], [6.362, 6.41, 13.013], [3.708, 5.613, 14.886], [0.524, 9.231, 5.547], [6.438, 7.826, 12.19], [0.256, 10.083, 12.792], [7.884, 4.168, 14.837], [8.339, 3.732, 8.493], [8.626, 2.738, 14.386], [3.242, 3.494, 8.68], [4.696, 9.592, 7.236], [5.389, 7.23, 6.467], [7.774, 2.646, 6.118], [4.857, 0.524, 6.535], [4.173, 8.086, 7.144], [7.729, 4.918, 10.796], [3.883, 7.493, 8.638], [3.593, 0.827, 5.552], [8.588, 3.78, 10.06], [1.787, 2.651, 12.114], [9.492, 7.413, 11.801], [1.544, 5.079, 7.505], [6.196, 0.616, 5.637], [9.563, 0.608, 12.369], [7.881, 9.599, 15.75], [9.958, 7.295, 10.252], [0.556, 6.672, 5.779], [9.134, 0.198, 9.974], [0.428, 10.182, 14.38], [10.387, 0.167, 5.904], [2.803, 8.039, 6.284], [2.924, 4.26, 7.275], [8.417, 0.888, 11.241], [10.269, 0.291, 7.515], [7.438, 2.838, 20.164], [8.546, 1.019, 21.795], [6.18, 4.504, 22.852], [9.812, 2.709, 19.117], [1.905, 6.25, 23.829], [5.21, 6.22, 21.154], [3.508, 7.21, 15.242], [1.662, 6.27, 20.052], [4.529, 6.101, 19.079], [2.402, 8.053, 16.789], [2.107, 3.33, 18.053], [8.569, 7.988, 21.928], [9.59, 1.002, 23.606], [9.465, 5.944, 12.597], [3.676, 1.536, 19.898], [6.178, 1.004, 22.859], [8.376, 2.752, 23.953], [3.234, 8.002, 23.79], [7.068, 6.256, 22.234], [1.976, 2.306, 15.719], [2.507, 4.873, 15.723], [1.905, 9.748, 23.832], [4.163, 8.055, 21.941], [7.068, 2.753, 22.234], [9.619, 6.303, 17.016], [8.374, 6.246, 23.949], [7.892, 6.243, 20.296], [2.86, 9.745, 15.636], [9.747, 2.213, 15.432], [6.103, 3.39, 12.764], [9.592, 4.502, 23.594], [5.576, 9.538, 16.967], [5.424, 2.394, 19.112], [3.23, 1.0, 23.78], [0.153, 2.744, 22.89], [9.981, 9.874, 19.45], [7.068, 9.754, 22.237], [8.576, 4.406, 21.878], [2.669, 6.226, 21.991], [8.373, 9.748, 23.959], [0.152, 6.249, 22.893], [0.152, 9.748, 22.902], [6.177, 8.004, 22.86], [0.865, 4.497, 24.666], [4.156, 4.513, 22.01], [8.478, 0.86, 19.621], [6.668, 0.73, 16.498], [9.129, 4.555, 19.924], [6.603, 4.803, 16.633], [2.671, 6.468, 18.137], [9.59, 8.002, 23.602], [9.096, 8.044, 19.928], [3.232, 4.504, 23.778], [3.424, 7.685, 20.084], [7.636, 9.547, 20.274], [2.665, 9.75, 21.881], [0.186, 4.368, 16.65], [1.984, 9.449, 18.171], [1.449, 9.761, 20.042], [5.111, 9.777, 21.413], [0.865, 1.002, 24.676], [1.869, 2.84, 19.973], [3.304, 4.692, 20.085], [7.131, 2.802, 16.903], [2.73, 2.844, 21.967], [1.904, 2.749, 23.827], [0.864, 7.996, 24.674], [6.645, 0.871, 18.726], [4.161, 1.005, 21.919], [10.243, 6.262, 18.979], [0.641, 7.938, 20.612], [5.18, 2.799, 21.321], [5.177, 0.88, 14.908], [7.836, 6.471, 15.993], [0.409, 4.123, 12.003], [6.957, 0.415, 11.752], [9.194, 2.887, 17.215], [5.447, 4.329, 18.437], [3.926, 0.965, 12.67], [3.59, 5.315, 13.322], [5.692, 8.906, 13.129], [3.65, 9.176, 13.492], [0.484, 7.7, 16.363], [5.912, 1.48, 13.058], [10.192, 3.915, 10.229], [8.436, 4.751, 17.906], [0.664, 4.501, 20.506], [5.071, 4.988, 15.479], [7.497, 4.844, 12.759], [6.903, 8.131, 16.745], [9.949, 9.93, 16.187], [8.825, 0.861, 17.502], [5.802, 6.698, 17.658], [4.738, 1.712, 17.304], [3.48, 1.07, 15.978]]}, "structure_after_r2SCAN": {"cell_angstrom": [10.5, 10.5, 30.0], "elements": "O O Si O Si Si Si O O O O Si O O O O O O O Si O Si O Si O Si Si O O Si O Si O O O O O Si O O Si O Si Si O O Si O O O O Si Si O O O Si O Si O O O O O O O O Si O Si Si O O O O O Hf O O Hf Hf Hf O O Hf O O O O O Hf O O Hf Hf Hf Hf O O O O O Hf O Hf O O O Hf O O O O O O O Hf Hf Hf Hf Hf O Hf Hf O O O O O O Hf O O Hf O O O Hf O O Hf O O O O O Sn O Sn O O O O Y O Sn O O O O Sn Sn Y O O O Sn", "tags": "10101110010010010110101010010010010000111011101000000100111001110110001011212111111121122221121212111121122121122222111111212111111121111221111111111111111111111111111", "positions_angstrom": [[3.574, 1.35, 10.174], [4.858, 1.587, 7.793], [4.989, 6.861, 9.696], [4.294, 5.002, 6.871], [3.383, 6.363, 12.169], [3.129, 1.546, 11.711], [2.814, 4.242, 16.701], [9.667, 4.363, 6.276], [8.791, 8.791, 8.419], [9.72, 8.599, 17.953], [9.619, 6.216, 7.939], [8.195, 3.984, 6.897], [4.16, 5.973, 10.786], [8.882, 0.385, 5.324], [7.023, 5.058, 6.54], [3.241, 7.93, 12.391], [2.601, 3.229, 6.06], [9.81, 3.776, 12.873], [8.529, 2.656, 10.806], [2.325, 1.642, 6.161], [2.268, 1.761, 20.497], [7.65, 1.052, 6.17], [8.242, 2.136, 14.495], [9.894, 7.629, 8.676], [2.234, 0.216, 12.135], [5.708, 5.776, 7.128], [1.197, 8.036, 6.4], [10.711, 8.938, 12.255], [0.794, 8.129, 7.997], [0.125, 5.529, 6.845], [5.852, 7.957, 10.521], [8.999, 10.402, 8.425], [2.305, 1.253, 7.764], [1.885, 5.732, 12.197], [0.942, 1.291, 5.418], [7.701, 0.554, 7.722], [5.988, 5.991, 8.716], [3.509, 1.893, 8.67], [8.186, 8.559, 11.609], [6.624, 6.825, 12.842], [4.631, 6.153, 14.921], [0.524, 9.231, 5.547], [6.636, 8.188, 11.95], [0.694, 10.39, 12.717], [8.528, 4.777, 14.764], [8.339, 3.732, 8.493], [9.305, 3.37, 14.357], [3.242, 3.494, 8.68], [4.696, 9.592, 7.236], [5.389, 7.23, 6.467], [7.774, 2.646, 6.118], [4.857, 0.524, 6.535], [4.173, 8.086, 7.144], [8.082, 5.199, 10.722], [3.883, 7.493, 8.638], [3.593, 0.827, 5.552], [8.845, 4.007, 9.982], [2.274, 2.861, 11.986], [9.636, 7.837, 11.72], [1.544, 5.079, 7.505], [6.196, 0.616, 5.637], [10.181, 1.047, 12.191], [8.894, 10.338, 15.976], [10.135, 7.398, 10.242], [0.556, 6.672, 5.779], [9.186, 0.304, 9.954], [0.912, 10.425, 14.301], [10.387, 0.167, 5.904], [2.803, 8.039, 6.284], [2.924, 4.26, 7.275], [8.831, 1.161, 11.263], [10.269, 0.291, 7.515], [8.652, 3.45, 20.184], [9.826, 1.684, 21.823], [7.45, 5.168, 22.88], [10.996, 3.405, 19.133], [3.175, 6.914, 23.856], [6.456, 6.876, 21.197], [4.358, 7.76, 15.243], [2.865, 6.888, 20.129], [5.712, 6.713, 19.153], [3.565, 8.634, 16.883], [3.276, 3.964, 18.214], [9.848, 8.649, 21.951], [10.86, 1.666, 23.634], [9.55, 6.553, 12.698], [4.913, 2.166, 19.974], [7.449, 1.668, 22.887], [9.646, 3.415, 23.981], [4.505, 8.666, 23.818], [8.338, 6.92, 22.261], [2.897, 2.734, 16.034], [3.656, 5.343, 15.944], [3.176, 10.412, 23.86], [5.426, 8.717, 21.968], [8.339, 3.417, 22.262], [10.7, 6.902, 17.084], [9.644, 6.91, 23.977], [9.093, 6.901, 20.343], [3.48, 10.306, 15.612], [10.565, 3.056, 15.3], [6.565, 3.862, 12.888], [10.862, 5.166, 23.622], [6.47, 10.084, 16.878], [6.668, 3.002, 19.109], [4.501, 1.664, 23.808], [1.424, 3.408, 22.918], [11.266, 10.465, 19.39], [8.339, 10.418, 22.265], [9.836, 5.054, 21.903], [3.929, 6.902, 22.034], [9.644, 10.412, 23.987], [1.423, 6.913, 22.921], [1.423, 10.412, 22.93], [7.448, 8.668, 22.888], [2.136, 5.161, 24.694], [5.429, 5.162, 22.049], [9.745, 1.506, 19.587], [7.543, 1.391, 16.383], [10.333, 5.182, 19.934], [7.646, 5.447, 16.589], [3.827, 7.091, 18.25], [10.861, 8.666, 23.63], [10.345, 8.692, 19.947], [4.503, 5.168, 23.806], [4.668, 8.353, 20.125], [8.915, 10.217, 20.31], [3.927, 10.413, 21.907], [1.292, 4.942, 16.764], [3.425, 10.268, 18.185], [2.736, 10.42, 20.042], [6.387, 10.436, 21.44], [2.135, 1.666, 24.703], [3.064, 3.479, 20.094], [4.513, 5.332, 20.171], [8.178, 3.4, 16.979], [3.998, 3.49, 22.024], [3.174, 3.413, 23.854], [2.134, 8.66, 24.702], [7.91, 1.475, 18.662], [5.432, 1.659, 21.954], [11.401, 6.879, 19.039], [1.902, 8.598, 20.611], [6.438, 3.458, 21.354], [5.877, 1.449, 15.01], [8.933, 7.122, 16.045], [0.876, 4.2, 11.721], [7.49, 0.752, 12.068], [10.284, 3.514, 17.196], [6.564, 4.939, 18.451], [4.447, 1.372, 12.672], [4.186, 5.719, 13.457], [5.907, 9.297, 12.849], [3.959, 9.542, 13.441], [1.635, 8.296, 16.608], [6.394, 1.964, 13.116], [10.487, 4.165, 10.017], [9.521, 5.376, 17.923], [1.866, 5.145, 20.595], [6.096, 5.748, 15.47], [7.909, 5.357, 12.694], [7.958, 8.788, 16.82], [11.062, 10.424, 16.326], [10.286, 1.548, 17.57], [6.911, 7.325, 17.699], [5.776, 2.255, 17.399], [4.348, 1.412, 16.343]]}, "run_times": ["melt and quench of 2 cells with the learned potential PET-MAD, 64 runs (167 atoms): 2,192 to 5,399 s each on 4 vCPUs (AMD EPYC, Intel Xeon).", "r²SCAN relaxation, 127 runs (167 atoms): 117 to 1,279 s each on 16 vCPUs (AMD EPYC, Intel Xeon).", "HSE06 single point, 4 runs (167 atoms): 496 to 995 s each on 16 vCPUs (AMD EPYC, Intel Xeon)."]}